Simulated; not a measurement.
{"formula": "MgCd4O5", "space_group": "I4/m", "property": "phonon spectrum", "method": {"name": "harmonic phonons by finite displacements in r²SCAN", "program": "The DFT code for the forces and phonopy 4.13 for the interpolation, with our own scripts for the force constants and sums", "known_error": "In our tests of r²SCAN on insulators without moments, the highest optical frequency at Γ, without any longitudinal shift, was typically 1.3% from the measured one (91 crystals) and the entropy at 298 K 1.2% (62), with nine in ten within about 6 and 4%, but one soft polar mode was 30% too low."}, "notes": ["The force constants are from frozen waves at 4 distinct wavevectors, on a superlattice that is at least 9 Å across.", "The LO–TO splitting is from Born charges and ε∞ found by perturbation theory with r²SCAN.", "The optical frequencies at Γ are without the shift of the longitudinal modes.", "On a superlattice under 10 Å across the displacements may be off by 5% or more, since it has few of the long waves on which they rest.", "The sums over the modes are given whether or not the crystal survives to each temperature, and leave out anharmonicity and thermal expansion.", "An instability between the calculated wavevectors could be missed, as could a weak one to a uniform strain.", "The Debye temperature is that of a Debye spectrum with the same mean frequency, and can lie far from the usual one, which rests on the sound waves.", "The dispersion's lines are in the reciprocal axes of the conventional cell, and run from Γ up to the wave that doubles the primitive cell. A point with * is interpolated, which is least sure for the lowest branches, and can make a real mode imaginary. At ζ = 0 the longitudinal modes have their shift for that direction. On a superlattice under 10 Å across, a low mode with * can be off by half or more, as one was in our test of HfVGe.", "Wavevectors q are in the reciprocal axes of the conventional cell. After ≡ comes the shortest equivalent one.", "The remaining notes are on the crystal's structure and ground state.", "The gap of an oxide of Zn, Cd, In or tetravalent Sn in r²SCAN is often half the real one."], "structure": {"cell": {"a": 7.316, "c": 4.623}, "sites": [["Mg", "2a", 0, 0, 0], ["Cd", "8h", 0.2016, 0.4023, 0], ["O", "2b", 0, 0, 0.5], ["O", "8h", 0.0878, 0.7193, 0]], "relaxed_in": "r²SCAN", "starting_structure": "a calculated one from the Alexandria database"}, "values": {"has_imaginary_modes": false, "highest_frequency_cm-1": 520, "optical_frequencies_at_gamma_cm-1": [105, 112, 123, 125, 125, 125, 125, 134, 152, 171, 240, 240, 240, 263, 305, 305, 307, 358, 358, 375, 387, 388, 390, 390, 438, 438, 442], "highest_longitudinal_frequency_at_gamma_cm-1": 520, "frequencies_at_zone_boundary_cm-1": {"q = (1/2, 1/2, 0)": [75, 80, 82, 83, 104, 106, 111, 116, 124, 142, 146, 146, 165, 238, 242, 251, 253, 301, 312, 323, 350, 362, 366, 392, 406, 407, 411, 431, 467, 512], "q = (0, 0, 1) ≡ (1, 0, 0)": [85, 93, 97, 97, 99, 99, 102, 104, 125, 125, 138, 170, 173, 247, 247, 259, 271, 295, 306, 306, 359, 366, 366, 371, 371, 408, 431, 445, 478, 478], "q = (1/2, 0, 1/2)": [91, 91, 99, 103, 114, 116, 121, 127, 146, 166, 170, 174, 180, 231, 239, 256, 259, 268, 271, 305, 309, 327, 337, 362, 398, 404, 440, 476, 486, 490]}, "dispersion_cm-1": {"(ζ, 0, 0)": {"ζ = 0": [0, 0, 0, 105, 112, 123, 125, 125, 125, 131, 134, 152, 171, 240, 240, 263, 275, 305, 307, 346, 358, 375, 387, 388, 390, 390, 413, 438, 442, 520], "ζ = 1/2*": [61, 62, 96, 98, 108, 109, 116, 118, 122, 136, 137, 140, 173, 229, 243, 251, 266, 296, 311, 336, 358, 367, 369, 383, 394, 414, 420, 425, 464, 503], "ζ = 1": [85, 93, 97, 97, 99, 99, 102, 104, 125, 125, 138, 170, 173, 247, 247, 259, 271, 295, 306, 306, 359, 366, 366, 371, 371, 408, 431, 445, 478, 478]}, "(ζ, ζ, 0)": {"ζ = 0": [0, 0, 0, 105, 112, 123, 125, 125, 125, 131, 134, 152, 171, 240, 240, 263, 275, 305, 307, 346, 358, 375, 387, 388, 390, 390, 413, 438, 442, 520], "ζ = 1/4*": [43, 46, 83, 101, 105, 106, 120, 121, 122, 137, 137, 146, 172, 237, 246, 251, 266, 289, 309, 350, 359, 363, 373, 389, 397, 406, 408, 434, 453, 518], "ζ = 1/2": [75, 80, 82, 83, 104, 106, 111, 116, 124, 142, 146, 146, 165, 238, 242, 251, 253, 301, 312, 323, 350, 362, 366, 392, 406, 407, 411, 431, 467, 512]}, "(0, 0, ζ)": {"ζ = 0": [0, 0, 0, 112, 123, 125, 125, 125, 125, 134, 152, 171, 175, 240, 240, 263, 285, 305, 305, 307, 358, 358, 387, 388, 390, 390, 438, 438, 442, 511], "ζ = 1/2*": [79, 79, 103, 110, 112, 112, 122, 128, 152, 152, 163, 183, 189, 249, 250, 262, 262, 278, 278, 306, 311, 311, 331, 369, 369, 402, 467, 468, 482, 482], "ζ = 1": [85, 93, 97, 97, 99, 99, 102, 104, 125, 125, 138, 170, 173, 247, 247, 259, 271, 295, 306, 306, 359, 366, 366, 371, 371, 408, 431, 445, 478, 478]}}, "density_of_states": {"bin_width_cm-1": 40, "percent_of_modes": [0, 3, 19, 13, 7, 3, 12, 9, 8, 8, 6, 5, 5]}, "mean_frequency_cm-1": 251, "mean_frequency_by_element_cm-1": {"Mg": 262, "Cd": 134, "O": 342}, "debye_temperature_of_the_mean_frequency_K": 482, "widest_gap_cm-1": 19, "branch_groups": [{"branches": 13, "range_cm-1": [0, 203], "kinetic_energy_percent": {"Cd": 85, "O": 10}}, {"branches": 17, "range_cm-1": [222, 520], "kinetic_energy_percent": {"O": 80, "Mg": 14}}], "zero_point_energy_meV_per_atom": 46.7, "vibrational_free_energy_meV_per_atom": {"50 K": 46, "100 K": 44, "200 K": 31, "298 K": 8, "600 K": -100, "1000 K": -302}, "vibrational_entropy_J_per_K_mol_atoms": {"50 K": 2.0, "100 K": 7.4, "200 K": 17.8, "298 K": 25.9, "600 K": 42.0, "1000 K": 54.5}, "isochoric_heat_capacity_J_per_K_mol_atoms": {"50 K": 4.7, "100 K": 11.2, "200 K": 18.7, "298 K": 21.6, "600 K": 24.0, "1000 K": 24.6}, "isochoric_specific_heat_at_298_K_J_per_g_K": 0.39, "mean_on_site_force_constant_N_per_m": {"Mg": 109, "Cd": 144, "O": 120}, "rms_displacement_along_one_axis_at_298_K_Å": {"Mg": 0.093, "Cd": 0.076, "O": 0.088}, "rms_displacement_along_one_axis_at_0_K_Å": {"Mg": 0.056, "Cd": 0.036, "O": 0.06}, "rms_displacement_by_axis_at_298_K_Å": {"Mg": {"c": 0.117, "perpendicular to c": 0.078}, "Cd": {"c": 0.074, "perpendicular to c": 0.077}, "O": {"c": 0.093, "perpendicular to c": 0.085}}}, "ground_state": {"method": "r²SCAN", "program": "dft", "energy_above_hull_meV_per_atom": 45, "magnetic_order": "none"}, "notes_on_the_results": {"notes": ["The zone's boundary is listed only where a wave doubles the cell. The softest mode there has 97% of its kinetic energy on Cd, and moves the atoms mostly perpendicular to c. Cd moves furthest."]}, "run_times": {"this_property": ["r²SCAN single point (10 atoms, 384 k-points): 27 s on 4 vCPUs (AMD EPYC).", "r²SCAN single point, 45 runs: from 12 s (10 atoms, 384 k-points) to 51 s (20 atoms, 192 k-points) on 16 vCPUs (AMD EPYC), summing to 22 min.", "r²SCAN DFPT permittivity and Born charges with their ground state (10 atoms, 160 k-points, further k-points of its own for the field's response): 31 s on 16 vCPUs (AMD EPYC).", "phonopy, phonon spectrum and thermal properties from given force constants (10 atoms): 5 s on 4 vCPUs (AMD EPYC).", "phonopy, phonon density of states from given force constants (10 atoms): 4 s on 4 vCPUs (AMD EPYC).", "phonopy, phonon dispersion from given force constants (10 atoms): 2 s on 4 vCPUs (AMD EPYC).", "Together these used 6.0 vCPU-hours."]}}